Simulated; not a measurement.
{"formula": "Ti2Ga", "space_group": "P6_3/mmc", "property": "relaxed structure and ground state", "method": {"name": "r²SCAN", "program": "VASP 6.6.1", "in_general": "The crystal is relaxed with density functional theory in VASP, a plane-wave PAW code, using r²SCAN, a meta-GGA functional, with spin. DFT starts from a learned potential's guess (PET-MAD or PET-OMat) where that lies near the starting structure, and from the starting structure too where the guess goes far. A few collinear magnetic orders are tried wherever a moment survives, and the relaxation keeps the starting symmetry unless such an order lowers it. All this is at 0 K, for perfectly ordered crystals, without zero-point energy, spin–orbit coupling, a Hubbard U or long-range dispersion forces. VASP gives the energies, forces and stresses, and our own optimiser moves the atoms and the cell, with the stress corrected for the finite cutoff."}, "caution": "Some of these results are doubtful; see the notes after them.", "structure": {"cell": {"a": 4.519, "c": 5.476}, "sites": [["Ti", "2a", 0, 0, 0], ["Ti", "2c", "1/3", "2/3", 0.25], ["Ga", "2d", "1/3", "2/3", 0.75]], "relaxed_in": "r²SCAN", "starting_structure": "a measured one from the Crystallography Open Database", "before_relaxation": {"space_group": "P6_3/mmc", "cell": {"a": 4.51, "c": 5.5}, "sites": [["Ti", "2a", 0, 0, 0], ["Ti", "2c", "1/3", "2/3", 0.25], ["Ga", "2d", "1/3", "2/3", 0.75]]}}, "values": {"volume_Å3_per_atom": 16.14, "density_g_per_cm3": 5.68, "formation_energy_eV_per_atom": -0.462, "cohesive_energy_eV_per_atom": 4.52, "band_gap_eV": 0.0, "magnetic_order": "ferromagnetic", "net_spin_moment_μB_per_formula_unit": 0.74, "largest_atomic_spin_moment_μB": 1.08}, "measured": ["Measured at an unlisted temperature: a = 4.510 Å and c = 5.500 Å (Poroshkovaya Metallurgiya, page 90, 1983; COD 1522382). The relaxed volume is the same."], "notes_on_the_results": {"notes": ["Relaxed Ti₂Ga: space group P6_3/mmc, 6 atoms in the primitive cell, 16.14 Å³ per atom, 5.68 g/cm³", "Neighbours: Ti1 has 8 Ti (2 at 2.74 and 6 at 2.95 Å) and 6 Ga at 2.95 Å. Ti2 has 5 Ga (3 at 2.61 and 2 at 2.74 Å) and 6 Ti at 2.95 Å. Ga has 11 Ti (3 at 2.61, 2 at 2.74 and 6 at 2.95 Å). The shortest Ga–Ga distance is 3.78 Å.", "Formation energy: −0.462 eV per atom, from ω-Ti (space group P6/mmm, lower in r²SCAN than its usual form) and α-Ga (space group Cmce).", "Cohesive energy: 4.52 eV per atom, from free atoms. The elements' own are Ti 4.67, Ga 2.84. These all leave out spin–orbit coupling, which usually lowers a free atom's energy more than a bound one's, and so would probably lower the crystal's cohesive energy by up to about 0.05 eV per atom.", "Magnetism: ferromagnetic, with a net moment of 0.74 μB per formula unit (μ₀M = 0.178 T). The moments within atomic spheres, whose radii are about 0.4 of each atom's shortest bond and so grow with it, are Ti1 1.08 and −0.29; Ti2 0.16 μB. The opposed moments on Ti are too small to count in the order's name, and over 0.5 μB they would make it ferrimagnetic.", "This is the lowest state found from nine collinear starts. On the structure relaxed from parallel spins, rougher runs with fewer k-points give the states these energies in meV per magnetic atom, by the share of pairs that are opposed: parallel (0.2 to 1.0 μB on only half of the Ti), −41; all of Ti1–Ti1 at 2.71 Å and none at 4.52 Å (0.5 μB on only half of the Ti), −4.7; all of Ti1–Ti1 at 2.71 Å and 2/3 at 4.52 Å (0.5 μB on only half of the Ti), −3.2; parallel (0.3 μB on Ti), 0. With each relaxed and with the full k-points, the best other state lies 51 meV per magnetic atom higher. The list leaves out further states, from +0.1 up. The atoms that count as magnetic here are 1/4 of the Ti.", "This order shifts atoms by up to 0.06 Å, which is averaged out in the structure above.", "Band gap (r²SCAN): none, so it is a metal. The density of states at the Fermi level, averaged over about 0.1 eV, is 0.70 per eV per atom. Its spin polarisation is 25%, in favour of the majority spin."]}, "run_times": {"this_calculation": ["VASP, r²SCAN single point, 12 runs: from 1.9 min (6 atoms, 294 k-points, light settings) to 95 min (12 atoms, 144 k-points, spin-polarised, light settings) on 4 vCPUs, summing to 3.2 h.", "VASP, r²SCAN single point, 2 runs (6 atoms, spin-polarised): 13 min (486 k-points) and 25 min (648 k-points) on 16 vCPUs (AMD EPYC).", "The learned potential PET-OMat, finite-difference Hessian to precondition DFT's relaxation, 4 runs (6 atoms): 7 to 10 s each on 4 vCPUs, summing to 33 s.", "VASP, r²SCAN relaxation, 4 runs (6 atoms, spin-polarised): from 4.8 min (294 k-points, 2 steps) to 13 min (294 k-points, 3 steps) on 16 vCPUs, summing to 36 min.", "VASP, r²SCAN single point with band energies (6 atoms, 486 k-points, bands at 131 k-points, spin-polarised): 6.1 min on 16 vCPUs (AMD EPYC).", "Together these used 34 vCPU-hours."]}}